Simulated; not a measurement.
{"formula": "Ca2(CN2)F2", "space_group": "P-3m1", "property": "Seebeck coefficient against doping and temperature", "of": {"carriers": "electrons"}, "method": {"name": "Boltzmann equation at a constant relaxation time, on HSE06's bands with spin–orbit coupling, as our own script fitted them to its levels and r²SCAN's", "program": "The DFT code and BoltzTraP2 26.3.1", "known_error": "In our only tests with gaps over 1 eV in r²SCAN, on three oxides and TiCoSb, whose gaps reach 2.2 eV, it fell short of all 14 measured coefficients, typically by a third. Our checks add no k-points between the lines that a note describes, so a value can occasionally be off by several times what they show, above all where many bands cross near an edge, as in a supercell."}, "notes": ["Each mass is that of one parabolic band with as many electrons and the same conductivity or Seebeck coefficient.", "The values without an axis are for grains of all orientations side by side.", "While one sign of carrier conducts, the coefficient depends on how the relaxation time changes with energy, and not on its length. The second set of values has scattering in proportion to the density of states, which in doped crystals missed measurements by more, nearly always falling short, and sometimes had the wrong sign.", "The highest power factor is sought among the dopings of 10¹⁷ to 10²¹ per cm³ that give the coefficient the carriers' own sign, and leave the Fermi level within 0.5 eV of the gap.", "Doping only moves the Fermi level in the static crystal's bands, which is crude at 10²¹ per cm³. Phonon drag and polarons are left out, and whether the crystal can be so doped or so heated isn't calculated.", "The remaining notes are on the crystal's structure and ground state.", "The gap in r²SCAN is typically 20 to 30% too narrow, by our tests."], "structure": {"cell": {"a": 3.751, "c": 8.11}, "sites": [["Ca", "2d", "1/3", "2/3", 0.3005], ["C", "1a", 0, 0, 0], ["N", "2c", 0, 0, 0.1514], ["F", "2d", "1/3", "2/3", 0.5953]], "relaxed_in": "r²SCAN", "starting_structure": "a calculated one, made by putting other elements into a structure from the Materials Project or the Crystallography Open Database and relaxing it with the learned potential PET-OMat"}, "values": {"net_doping_per_cm3": [1e+18, 1e+19, 1e+20, 1e+21], "seebeck_coefficient_microvolt_per_K": {"300 K": [-448, -254, -96, -19], "600 K": [-543, -346, -165, -38], "900 K": [-597, -399, -210, -56]}, "seebeck_coefficient_with_scattering_by_density_of_states_microvolt_per_K": {"300 K": [-398, -207, -58, -16], "600 K": [-488, -292, -117, -32], "900 K": [-544, -348, -164, -46]}, "seebeck_coefficient_by_axis_microvolt_per_K": {"a": {"300 K": [-450, -256, -99, -20], "600 K": [-548, -352, -170, -40], "900 K": [-603, -406, -216, -58]}, "c": {"300 K": [-437, -243, -77, 8], "600 K": [-511, -314, -123, 14], "900 K": [-547, -349, -153, 14]}}, "conductivity_over_relaxation_time_1e18_per_ohm_m_s": {"300 K": [0.043, 0.43, 4.1, 32], "600 K": [0.041, 0.4, 3.9, 32], "900 K": [0.039, 0.38, 3.7, 31]}, "conductivity_over_relaxation_time_by_axis_1e18_per_ohm_m_s": {"a": {"300 K": [0.054, 0.54, 5.2, 46], "600 K": [0.052, 0.52, 5.2, 46], "900 K": [0.051, 0.51, 5.1, 45]}, "c": {"300 K": [0.021, 0.21, 1.7, 2.9], "600 K": [0.017, 0.17, 1.4, 2.9], "900 K": [0.013, 0.13, 1.1, 2.9]}}, "fermi_level_above_the_conduction_band_bottom_eV": {"300 K": [-0.07, 0.0, 0.1, 0.45], "600 K": [-0.19, -0.07, 0.08, 0.45], "900 K": [-0.34, -0.16, 0.04, 0.44]}, "conductivity_mass_in_electron_masses": {"300 K": [0.66, 0.66, 0.69, 0.88], "600 K": [0.69, 0.7, 0.72, 0.89], "900 K": [0.73, 0.73, 0.75, 0.9]}, "seebeck_mass_in_electron_masses": {"300 K": [0.7, 0.7, 0.74, 0.63], "600 K": [0.73, 0.74, 0.75, 0.64], "900 K": [0.74, 0.74, 0.75, 0.63]}, "highest_power_factor_over_relaxation_time_1e10_W_per_m_K2_s": {"300 K": 3.8, "600 K": 11, "900 K": 18}, "doping_at_that_power_factor_per_cm3": {"300 K": 6e+19, "600 K": 2e+20, "900 K": 2e+20}, "seebeck_coefficient_at_that_power_factor_microvolt_per_K": {"300 K": -126, "600 K": -134, "900 K": -150}, "gap_of_these_bands_eV": 5.39}, "ground_state": {"method": "r²SCAN", "program": "dft", "energy_above_hull_meV_per_atom": 11, "magnetic_order": "none"}, "notes_on_the_results": {"notes": ["The bands are r²SCAN's, corrected by a fit to HSE06's own levels at 60 k-points. Near the edges the fit misses a point that is left out of it by about 1 meV, on average.", "The bands have a gap of 5.39 eV, against a gap of 4.53 eV in r²SCAN with spin–orbit coupling.", "Within 0.3 eV of their bottom, the conduction bands have minima at Γ (one valley).", "The sums count the calculated bands' states within 1.2 eV of the band edges, with BoltzTraP2's limit on the Fermi function's argument (fd._FD_XMAX) set to 60. For the second set, our script finds the mean squared velocity at each energy in bins of 0.005 meV, on up to eight randomly shifted k-meshes.", "BoltzTraP2 interpolated the bands from 563 k-points that symmetry leaves distinct, and misses further points near the edges by about 1 meV. The crystal's lattice planes lie up to 8.1 Å apart, so each k-point near a band edge was put on a line of 16 across the zone, at right angles to those planes. As a check, the sums were repeated with lines of half as many, and with a Fourier series that is smoother from one line to the next, each time with other random shifts. That changes the given tables of Seebeck coefficients and conductivities by 1% or less, with a coefficient's size taken as at least 86 μV/K and at most 500."]}, "run_times": {"this_property": ["r²SCAN+SOC single point with band energies, 2 runs (7 atoms, 108 k-points): 4 s (bands at 54 k-points) and 17 s (bands at 51 k-points) on 16 vCPUs.", "r²SCAN+SOC single point with band energies, 2 runs (7 atoms, 108 k-points, bands at 12 k-points): 12 to 17 s each on 4 vCPUs (Intel Xeon).", "Gaussian-process model of a hybrid's correction to the bands, 3 runs: 1 s each on 4 vCPUs (AMD EPYC), summing to 3 s.", "HSE06+SOC single point with band energies, 2 runs (7 atoms, 75 k-points, light settings): 61 s (bands at 20 k-points) and 85 s (bands at 28 k-points) on 16 vCPUs (Intel Xeon).", "r²SCAN+SOC single point with band energies, 2 runs (7 atoms, 108 k-points, bands at 238 k-points): 15 to 18 s each on 16 vCPUs (Intel Xeon).", "BoltzTraP2, band interpolation and Boltzmann transport, 3 runs (7 atoms, 3 bands): from 11 s (287 irreducible k-points) to 13 s (563 irreducible k-points) on 4 vCPUs (AMD EPYC), summing to 35 s.", "BoltzTraP2, band interpolation and search for valleys (7 atoms, 3 bands, 93 irreducible k-points): 4 s on 4 vCPUs (AMD EPYC).", "Together these used 58 vCPU-minutes."]}}